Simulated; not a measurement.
{"material": "amorphous SiO₂/largely crystalline HfO₂ with an oxide layer of 75% U and 25% Be", "family": "dipole layers between amorphous silica and largely crystalline hafnia", "design": {"dopant": "Be", "codopant": "U", "share": 75}, "added_cations_1e14_per_cm2": {"Be": 1.81, "U": 5.44}, "method": "Learned potentials made this structure. NEP89 quenched the two films, and PET-MAD relaxed them, and then, with every mass set to 25 u, melted the middle of the stack at 5000 K, held it at 3200 K for 4.5 ps, cooled it to 1400 K in 9 ps and then to 100 K, and relaxed it. r²SCAN at 500 eV (PAW, Γ point, dipole correction) then relaxed it for up to 12 steps, towards 0.12 eV/Å. Atoms tagged 0 stayed where the potentials put them, and those tagged 2 moved as one body. The undoped stacks' and crystalline oxides' values were calculated beforehand in the DFT code, with the same PAW files. A threshold shift is the vacuum step of a blank, which is the same stack with a layer of HfO₂, less this stack's.", "check_against_measurements": "This method missed its check: for six elements, differences between mean shifts were 0.32 V off, where 0.25 was allowed and predicting no change gives 0.44. That supports a large change's direction, and not its size. The other quantities are unchecked. No measured shift was compared for Be. No measured shift was compared for U.", "limits": "There is no silicon channel, gate metal or fixed charge, and the layer was put at the interface by hand. The potentials have no explicit long-range electrostatics. PET-MAD's energies favour large dipoles more than r²SCAN's do, so it probably exaggerates differences between layers. The slab's free faces can set its gap. The melt's height is fixed by an assumed volume for each oxide, which the added thickness mostly repeats.", "note": "This is one small glass. Its step scatters from glass to glass by 0.6 to 1.2 V, depending on the layer, so only the mean of many is a prediction. A state's shares are as the DFT code divides it among the atoms, and another division would give other shares.", "zero_of_the_shifts": "The blank only adds HfO₂ to HfO₂, which should shift nothing, yet its vacuum step lies 0.26 ± 0.05 V from that of the stack with no layer, for an unknown cause. So the zero of these shifts is unsure by about that much, and those from the blank were mostly more negative than the measured ones. This layer's mean shift is negative from the blank and positive from the stack with no layer, so the calculation doesn't show which way it moves a threshold.", "threshold_shift_of_all_cells_V": {"mean": -0.044, "standard_error": 0.062, "cells": 123, "mean_from_the_stack_with_no_layer": 0.228}, "left_out_of_the_mean_because": "the gap was under 0.2 eV", "r2SCAN": {"vacuum_step_hafnia_less_silica_eV": 0.5, "slab_gap_eV": 0.076, "highest_filled_state_shares": {"Si": 0.0, "O": 0.96, "Hf": 0.04, "Be": 0.0, "U": 0.0}, "lowest_empty_state_shares": {"Si": 0.0, "O": 0.1, "Hf": 0.0, "Be": 0.0, "U": 0.89}, "threshold_shift_V": -2.043, "largest_force_left_eV_per_angstrom": 0.156, "dopants": {"Be": {"effective_coordination_number": 3.69, "oxygen_bond_angstrom": 1.59, "share_of_its_oxygens_on_Si": 0.0, "share_of_its_oxygens_on_Hf": 1.0}, "U": {"effective_coordination_number": 3.39, "oxygen_bond_angstrom": 1.931, "share_of_its_oxygens_on_Si": 0.27, "share_of_its_oxygens_on_Hf": 0.23}}, "Si_O_Si_bridges": 41, "oxygens_on_one_Si": 14, "O_O_bonds": 0}, "structure_from_the_learned_potentials": {"cell_angstrom": [10.5, 10.5, 30.0], "elements": "Si O Si Si Si O O O O Si O O Si O O O O O Si O O Si O O Si Si O Si O Si O O O O Si O O Si O Si O O O Si Si O Si Si Si O Si O O O Si O O O O O O O O Si O O O O O Si O O Hf O Hf O O O O O O Hf O O O Hf Hf O Hf O O Hf Hf Hf O O Hf O Hf O O Hf Hf Hf O Hf O O O Hf O O Hf Hf Hf O O O O O O Hf O O Hf O O O O O O O O O O Hf O O Hf Hf O O O O O O Be O U O O O Be O U O U O O O U O O O O O O O U O O U", "tags": "0000100111000100000111001101100111011011100001101100001110011011110010002212121222122121222221112111211221222211221221211221112222211111121111111111111111111111111111111111", "positions_angstrom": [[8.664, 9.329, 6.299], [10.185, 8.838, 6.238], [7.684, 6.596, 6.152], [7.259, 2.282, 8.578], [7.609, 8.838, 11.765], [2.057, 10.131, 6.22], [5.978, 1.662, 7.784], [2.945, 5.148, 11.312], [3.276, 7.716, 14.678], [2.864, 2.424, 9.103], [9.453, 3.037, 5.305], [3.985, 9.291, 7.695], [4.941, 5.082, 6.325], [10.176, 10.173, 9.749], [10.035, 4.465, 7.554], [1.264, 8.725, 8.284], [8.048, 9.364, 7.819], [1.68, 3.224, 8.351], [7.469, 8.053, 8.618], [4.514, 3.228, 12.269], [3.653, 7.206, 9.542], [3.026, 3.532, 11.8], [6.226, 5.941, 5.809], [8.746, 0.332, 5.688], [5.336, 4.38, 9.195], [4.003, 6.31, 10.854], [8.416, 2.32, 7.462], [9.159, 0.642, 10.622], [4.276, 3.187, 9.192], [5.539, 1.998, 6.238], [4.389, 0.881, 5.968], [1.537, 0.353, 15.363], [1.008, 7.859, 10.82], [7.967, 1.337, 9.724], [3.386, 0.126, 7.009], [2.476, 2.447, 10.669], [0.532, 5.11, 9.978], [2.026, 5.938, 6.172], [8.547, 10.15, 11.731], [4.595, 9.103, 11.861], [6.805, 3.696, 9.222], [6.88, 1.986, 5.315], [7.811, 8.13, 5.551], [4.512, 8.522, 8.996], [0.859, 4.606, 8.468], [9.601, 6.081, 11.739], [4.868, 10.262, 17.628], [1.22, 8.806, 6.662], [10.471, 6.582, 10.529], [5.317, 5.377, 10.465], [9.922, 4.499, 5.925], [8.8, 5.603, 5.53], [1.813, 5.718, 7.773], [5.887, 7.891, 8.478], [0.612, 4.6, 16.712], [1.748, 3.313, 12.814], [4.357, 7.421, 12.019], [4.932, 5.23, 7.929], [3.539, 5.602, 5.707], [9.787, 7.445, 9.311], [1.459, 8.587, 16.977], [0.9, 5.006, 5.409], [4.468, 9.499, 10.282], [0.322, 8.719, 9.559], [7.579, 8.23, 10.244], [8.092, 7.796, 12.896], [4.967, 3.49, 6.014], [1.839, 7.519, 5.919], [8.618, 4.11, 13.592], [8.409, 1.913, 5.891], [7.998, 6.759, 7.766], [3.024, 1.074, 8.253], [6.195, 5.237, 23.169], [7.307, 3.487, 22.879], [7.129, 8.715, 19.36], [10.028, 10.484, 22.681], [9.818, 1.256, 17.736], [7.637, 1.738, 24.693], [5.447, 5.743, 16.746], [4.828, 1.734, 24.645], [10.027, 3.48, 22.677], [3.531, 10.484, 24.268], [3.809, 2.063, 15.097], [2.059, 10.483, 22.876], [7.308, 10.489, 22.879], [1.093, 1.375, 17.027], [0.943, 1.734, 23.158], [3.439, 4.213, 19.911], [0.945, 8.734, 23.161], [2.386, 8.735, 24.69], [2.386, 1.737, 24.684], [8.783, 3.484, 24.266], [0.945, 5.233, 23.159], [7.27, 3.471, 20.487], [0.946, 1.914, 20.769], [7.471, 6.284, 15.192], [6.196, 8.738, 23.167], [5.95, 3.822, 18.944], [9.768, 6.469, 20.521], [6.437, 5.19, 21.154], [4.779, 10.487, 22.685], [9.809, 0.848, 19.66], [1.913, 8.462, 18.904], [8.782, 10.486, 24.268], [7.639, 5.235, 24.695], [1.565, 7.374, 15.53], [10.08, 1.735, 24.637], [4.829, 5.236, 24.643], [2.057, 6.984, 22.877], [6.192, 1.737, 23.168], [4.206, 9.974, 16.202], [0.572, 4.5, 18.35], [3.531, 6.983, 24.269], [3.529, 3.484, 24.268], [4.478, 2.468, 19.459], [10.026, 6.983, 22.677], [4.829, 8.734, 24.64], [0.195, 7.646, 19.404], [2.386, 5.234, 24.689], [5.971, 1.973, 20.831], [6.162, 6.686, 19.053], [8.785, 6.985, 24.268], [7.639, 8.741, 24.694], [1.814, 5.57, 16.236], [3.983, 9.758, 20.908], [5.889, 8.38, 14.797], [4.778, 6.985, 22.684], [10.081, 5.232, 24.634], [4.778, 3.484, 22.685], [2.058, 3.486, 22.872], [10.081, 8.73, 24.637], [8.506, 9.97, 19.811], [5.831, 8.966, 20.88], [4.983, 1.414, 17.779], [3.146, 6.886, 18.664], [1.481, 3.743, 19.92], [8.241, 7.43, 17.738], [7.307, 6.988, 22.884], [4.528, 5.588, 18.624], [3.319, 0.208, 14.661], [2.272, 2.196, 18.572], [1.199, 10.484, 19.048], [0.326, 5.165, 13.606], [2.351, 8.732, 20.933], [8.886, 2.496, 20.129], [10.416, 7.698, 14.446], [2.005, 1.117, 19.798], [7.435, 3.951, 16.844], [5.191, 6.768, 14.642], [8.418, 5.197, 19.516], [6.298, 2.939, 14.738], [6.302, 9.612, 17.79], [7.087, 6.206, 20.242], [10.134, 1.704, 11.374], [9.128, 6.257, 13.936], [6.492, 5.456, 12.835], [7.795, 5.683, 17.334], [6.141, 9.328, 12.212], [8.038, 7.396, 20.62], [3.412, 1.123, 20.546], [6.689, 3.658, 12.495], [8.712, 3.753, 11.18], [0.794, 3.106, 16.137], [9.75, 5.404, 16.21], [3.889, 9.65, 18.81], [0.776, 5.208, 21.053], [6.965, 1.928, 12.272], [4.452, 5.066, 14.483], [5.098, 3.34, 16.078], [3.657, 9.964, 12.816], [3.847, 3.87, 17.358], [10.293, 3.646, 12.189]]}, "structure_after_r2SCAN": {"cell_angstrom": [10.5, 10.5, 30.0], "elements": "Si O Si Si Si O O O O Si O O Si O O O O O Si O O Si O O Si Si O Si O Si O O O O Si O O Si O Si O O O Si Si O Si Si Si O Si O O O Si O O O O O O O O Si O O O O O Si O O Hf O Hf O O O O O O Hf O O O Hf Hf O Hf O O Hf Hf Hf O O Hf O Hf O O Hf Hf Hf O Hf O O O Hf O O Hf Hf Hf O O O O O O Hf O O Hf O O O O O O O O O O Hf O O Hf Hf O O O O O O Be O U O O O Be O U O U O O O U O O O O O O O U O O U", "tags": "0000100111000100000111001101100111011011100001101100001110011011110010002212121222122121222221112111211221222211221221211221112222211111121111111111111111111111111111111111", "positions_angstrom": [[8.664, 9.329, 6.299], [10.185, 8.838, 6.238], [7.684, 6.596, 6.152], [7.259, 2.282, 8.578], [7.57, 8.799, 11.793], [2.057, 10.131, 6.22], [5.978, 1.662, 7.784], [2.83, 5.203, 11.179], [2.88, 7.956, 14.896], [2.851, 2.416, 9.125], [9.453, 3.037, 5.305], [3.985, 9.291, 7.695], [4.941, 5.082, 6.325], [10.172, 10.181, 9.819], [10.035, 4.465, 7.554], [1.264, 8.725, 8.284], [8.048, 9.364, 7.819], [1.68, 3.224, 8.351], [7.469, 8.053, 8.618], [4.166, 3.354, 12.46], [3.661, 7.194, 9.5], [2.763, 3.639, 11.766], [6.226, 5.941, 5.809], [8.746, 0.332, 5.688], [5.323, 4.378, 9.199], [3.955, 6.327, 10.835], [8.416, 2.32, 7.462], [9.087, 0.638, 10.648], [4.266, 3.18, 9.242], [5.539, 1.998, 6.238], [4.389, 0.881, 5.968], [1.352, 0.447, 15.45], [1.027, 7.857, 10.824], [7.903, 1.31, 9.724], [3.386, 0.126, 7.009], [2.404, 2.445, 10.68], [0.454, 5.086, 9.967], [2.026, 5.938, 6.172], [8.475, 10.153, 11.76], [4.529, 9.105, 11.901], [6.797, 3.724, 9.133], [6.88, 1.986, 5.315], [7.811, 8.13, 5.551], [4.512, 8.522, 8.996], [0.859, 4.606, 8.468], [9.687, 6.037, 11.81], [4.49, 10.384, 17.878], [1.22, 8.806, 6.662], [10.48, 6.585, 10.561], [5.278, 5.342, 10.514], [9.922, 4.499, 5.925], [8.8, 5.603, 5.53], [1.813, 5.718, 7.773], [5.887, 7.891, 8.478], [0.204, 4.632, 16.965], [1.368, 3.617, 12.635], [4.217, 7.424, 12.035], [4.932, 5.23, 7.929], [3.539, 5.602, 5.707], [9.778, 7.453, 9.35], [1.061, 8.899, 17.264], [0.9, 5.006, 5.409], [4.425, 9.482, 10.301], [0.325, 8.727, 9.576], [7.573, 8.23, 10.246], [8.07, 7.737, 12.889], [4.967, 3.49, 6.014], [1.839, 7.519, 5.919], [8.353, 4.098, 13.593], [8.409, 1.913, 5.891], [7.998, 6.759, 7.766], [3.024, 1.074, 8.253], [5.651, 5.318, 23.468], [6.763, 3.568, 23.178], [6.671, 8.832, 19.678], [9.484, 10.565, 22.98], [9.464, 1.293, 17.814], [7.093, 1.819, 24.992], [5.054, 5.835, 16.898], [4.284, 1.815, 24.944], [9.483, 3.561, 22.976], [2.987, 10.565, 24.567], [3.736, 1.929, 15.235], [1.515, 10.564, 23.175], [6.764, 10.57, 23.178], [0.775, 1.341, 17.217], [0.399, 1.815, 23.457], [2.927, 4.363, 20.044], [0.401, 8.815, 23.459], [1.842, 8.816, 24.989], [1.842, 1.818, 24.983], [8.239, 3.565, 24.565], [0.401, 5.314, 23.458], [6.722, 3.543, 20.78], [0.378, 2.044, 20.942], [7.128, 6.376, 15.366], [5.652, 8.819, 23.466], [5.416, 3.961, 19.215], [9.277, 6.578, 20.84], [5.962, 5.293, 21.435], [4.235, 10.568, 22.984], [9.317, 0.996, 19.763], [1.458, 8.593, 19.222], [8.238, 10.567, 24.566], [7.095, 5.316, 24.994], [1.205, 7.596, 15.9], [9.536, 1.816, 24.936], [4.285, 5.317, 24.942], [1.513, 7.065, 23.176], [5.648, 1.818, 23.467], [3.894, 9.96, 16.456], [0.061, 4.56, 18.592], [2.987, 7.064, 24.568], [2.985, 3.565, 24.567], [3.95, 2.57, 19.648], [9.482, 7.064, 22.976], [4.285, 8.815, 24.939], [-0.215, 7.687, 19.7], [1.842, 5.315, 24.988], [5.421, 2.047, 21.048], [5.683, 6.776, 19.289], [8.241, 7.066, 24.567], [7.095, 8.822, 24.993], [1.3, 5.762, 16.564], [3.538, 9.968, 21.165], [5.508, 8.401, 14.797], [4.234, 7.066, 22.983], [9.537, 5.313, 24.933], [4.234, 3.565, 22.984], [1.514, 3.567, 23.171], [9.537, 8.81, 24.935], [8.118, 10.04, 20.041], [5.365, 9.121, 21.145], [4.572, 1.548, 17.948], [2.724, 7.071, 18.739], [0.975, 3.853, 20.171], [7.83, 7.447, 17.967], [6.763, 7.069, 23.183], [4.048, 5.704, 18.811], [3.107, 0.045, 14.809], [1.842, 2.27, 18.792], [0.74, 10.591, 19.325], [-0.016, 5.341, 13.966], [1.996, 8.828, 21.169], [8.294, 2.591, 20.196], [9.973, 7.788, 14.959], [1.501, 1.255, 20.058], [6.959, 3.989, 17.161], [4.755, 6.81, 14.821], [7.923, 5.303, 19.777], [5.979, 3.21, 14.874], [5.928, 9.75, 18.079], [6.598, 6.292, 20.503], [9.936, 1.837, 11.359], [8.84, 6.257, 14.302], [6.06, 5.523, 13.099], [7.346, 5.719, 17.642], [6.089, 9.266, 12.222], [7.541, 7.49, 20.89], [2.871, 1.319, 20.848], [6.302, 3.747, 12.667], [8.335, 3.89, 11.164], [0.548, 3.159, 16.411], [9.271, 5.302, 16.414], [3.475, 9.877, 19.064], [0.242, 5.264, 21.323], [6.614, 2.048, 12.308], [3.899, 5.174, 14.727], [4.717, 3.396, 16.243], [3.612, 9.953, 12.887], [3.415, 3.933, 17.463], [9.902, 3.814, 12.131]]}, "run_times": ["melt and quench of 2 cells with the learned potential PET-MAD, 64 runs (172 atoms): 2,895 to 4,950 s each on 4 vCPUs (AMD EPYC, Intel Xeon).", "r²SCAN relaxation, 128 runs (172 atoms): 465 to 4,455 s each on 16 vCPUs (AMD EPYC, Intel Xeon).", "HSE06 single point, 4 runs (172 atoms): 569 to 924 s each on 16 vCPUs (AMD EPYC)."]}